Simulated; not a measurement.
{"formula": "Nb2WZn", "space_group": "P4/mmm", "property": "Bader charges", "method": {"name": "r²SCAN, with Bader's analysis of the density", "program": "our DFT code", "known_error": "In our tests on over 100 crystals, our DFT code's and VASP's mean charges of an element differed by 0.01 e in the median, and by about 0.3 e at most, in perchlorates, where our DFT code's match a calculation with all the electrons."}, "notes": ["A Bader charge is not an oxidation state: in a salt it's usually smaller, and in an alloy it also counts how the atoms share the space.", "Our own script averages the atoms' charges, and gives any maximum of the density on a bond between two like atoms of a non-metal or metalloid to those atoms.", "Electrons between the atoms, as in an electride, count as an atom's unless the density has a maximum there.", "The values leave out spin–orbit coupling."], "structure": {"cell": {"a": 3.285, "c": 6.107}, "sites": [["Nb", "2g", 0, 0, 0.2492], ["W", "1c", 0.5, 0.5, 0], ["Zn", "1d", 0.5, 0.5, 0.5]], "relaxed_in": "r²SCAN", "starting_structure": "a calculated one from the Alexandria database"}, "values": {"mean_charges_e": {"Nb": 0.72, "W": -0.75, "Zn": -0.69}, "mean_basin_volumes_Å3": {"Nb": 15.3, "W": 19.5, "Zn": 15.8}}, "ground_state": {"method": "r²SCAN", "program": "our DFT code", "energy_above_hull_meV_per_atom": 85, "magnetic_order": "none"}, "run_times": {"this_property": ["Our DFT code, r²SCAN single point with Bader charges (4 atoms, 3,150 k-points): 37 s on 4 vCPUs (Intel Xeon)."]}}